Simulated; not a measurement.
{"formula": "Tb2Cu(SO4)2(OH)4", "space_group": "P2_1/c", "property": "lattice thermal conductivity", "of": {"temperature_K": 300}, "method": {"name": "the phonons' Boltzmann equation with three-phonon, four-phonon and isotope scattering but none by spins, and wave-like tunnelling between branches, on forces from r²SCAN", "program": "Our DFT code, and phono3py 4.13, with our own scripts for the force constants, the four-phonon rates and the isotopes' scattering", "known_error": "In our test of r²SCAN near 300 K on 44 crystals that are bonded in three dimensions, it lay typically 13% above single crystals' measured values and 50% above polycrystals', and one in ten was off by a factor of 2. None of those was a metal or a magnet, or held hydrogen. Our first tests had four-phonon rates from the quartic constants alone. With this record's method, on r²SCAN's or r²SCAN+rVV10's forces from our DFT code, 68 crystals' conductivities near 300 K lay a median of 12% above their measured values, and missed them by a factor of 1.3 on average. Most of those have no molecular ion."}, "notes": ["The conductivity is a mean over directions, for the perfect lattice as it is at 0 K, whether or not that survives to this temperature.", "The force constants were fitted to the forces in 70 randomly displaced supercells, with Born charges found by perturbation theory in our DFT code with PBEsol+U, on the crystal as relaxed in that, with a U of 7 eV on Cu.", "The forces are those of the antiferromagnetic state that was calculated, at 0 K. Heat that the spins carry is left out, and so is their scattering of phonons. That scattering would lower the lattice's part, above all where the spins are disordered. In our test at 300 K, MnF₂, MnO and MnTe, and NiO and Fe₂O₃ with a U, came out at 0.7 to 1.4 times their measured conductivities, but Cr₂O₃ at 3.4 times.", "The strongest bonds set the cubic forces' share, which says little of a loosely held atom.", "The carriers' medians are weighted by the heat that each mode carries, and that of the free path needn't be the product of the other two. These medians follow whichever modes still carry the heat, so more scattering can raise them.", "Branches are counted from the lowest at each wavevector.", "The phonons' mesh has 105 wavevectors, and a listed mode's share of the heat is that of all its equivalent wavevectors together. The modes nearest Γ also stand for the longer waves that the mesh misses, so their shares, and those of the lowest frequencies, depend on the mesh.", "Tunnelling between branches is in the conductivity, and is left out of the shares of the heat and of the medians.", "The 4f levels of Tb, which scatter phonons and hold heat in a real crystal, are left out.", "Hydrogen's zero-point motion is large, and its effect on the force constants is left out. In our test, r²SCAN gave LiH 1.5 times its measured conductivity, and NaH 3 times a pressed pellet's.", "The heat capacity and the diffusivity too are the vibrations' alone.", "Wavevectors q are in the reciprocal axes of the conventional cell.", "Our tests of these vibrations against measurement had no crystal with a partly filled 4f shell in the core.", "The remaining notes are on the crystal's structure and ground state.", "Tb is calculated as trivalent, with its 4f electrons held in the core, so their moment and levels are left out. Its PAW file is pslibrary's, regenerated with an added f projector that was set by agreement with VASP.", "Tb's filled 4f level can really lie above the anions' bands, and narrow the gap greatly.", "r²SCAN can choose the wrong magnetic order, or give one to a crystal that really has none."], "caution": "Some of these results are doubtful; see the notes after them.", "structure": {"cell": {"a": 6.272, "b": 6.669, "c": 10.711, "beta": 98}, "sites": [["Tb", "4e", 0.0765, 0.0079, 0.3189], ["Cu", "2a", 0, 0, 0], ["H", "4e", 0.2501, 0.7134, 0.6231], ["H", "4e", 0.2736, 0.621, 0.3867], ["S", "4e", 0.3615, 0.1693, 0.6291], ["O", "4e", 0.1051, 0.6819, 0.6373], ["O", "4e", 0.1217, 0.6574, 0.373], ["O", "4e", 0.1961, 0.0574, 0.5402], ["O", "4e", 0.2501, 0.1934, 0.744], ["O", "4e", 0.4126, 0.1399, 0.0761], ["O", "4e", 0.4495, 0.5407, 0.8389]], "relaxed_in": "r²SCAN", "starting_structure": "a measured one from the Crystallography Open Database"}, "values": {"conductivity_W_per_m_K": 2.5, "conductivity_by_axis_W_per_m_K": {"a": 2.3, "b": 2.5, "c": 2.7}, "isotopically_pure_conductivity_W_per_m_K": 2.5, "conductivity_in_100_nm_grains_W_per_m_K": 2.0, "conductivity_by_axis_within_one_100_nm_grain_W_per_m_K": {"a": 1.8, "b": 2.0, "c": 2.1}, "frequency_below_which_heat_is_carried_in_100_nm_grains_cm-1": {"50%": 59, "90%": 150}, "percent_of_heat_by_the_lowest_three_branches_in_100_nm_grains": 59, "lattice_thermal_diffusivity_mm2_per_s": 1.0, "isochoric_heat_capacity_MJ_per_m3_K": 2.41, "heat_carriers": {"median_free_path_nm": 23, "median_speed_km_per_s": 2.5, "median_lifetime_ps": 7.5, "percent_of_heat_capacity_that_carries_half_the_heat": 0.76}, "frequency_below_which_heat_is_carried_cm-1": {"50%": 53, "90%": 123}, "percent_of_heat_by_frequency_cm-1": {"0 to 50": 47, "50 to 100": 39, "100 to 150": 6, "150 to 200": 2, "200 to 250": 1, "250 to 300": 0, "over 300": 5}, "percent_of_heat_by_branch": {"1": 27, "2": 25, "3": 14, "4": 5, "5": 12, "6": 2, "7 to 126": 15}, "modes_that_carry_the_most_heat": [{"branch": 2, "at": "q = (0, 0, 1/3)", "equivalent_wavevectors": 2, "frequency_cm-1": 30, "speed_km_per_s": 2.7, "lifetime_ps": 31, "percent_of_heat": 4.0}, {"branch": 3, "at": "q = (0, 1/5, 0)", "equivalent_wavevectors": 2, "frequency_cm-1": 47, "speed_km_per_s": 4.4, "lifetime_ps": 12, "percent_of_heat": 3.8}, {"branch": 1, "at": "q = (0, 0, 1/3)", "equivalent_wavevectors": 2, "frequency_cm-1": 26, "speed_km_per_s": 2.5, "lifetime_ps": 33, "percent_of_heat": 3.6}, {"branch": 3, "at": "q = (1/7, 0, 0)", "equivalent_wavevectors": 2, "frequency_cm-1": 44, "speed_km_per_s": 5.3, "lifetime_ps": 12, "percent_of_heat": 3.5}, {"branch": 1, "at": "q = (1/7, 1/5, 0)", "equivalent_wavevectors": 4, "frequency_cm-1": 34, "speed_km_per_s": 2.6, "lifetime_ps": 19, "percent_of_heat": 3.3}, {"branch": 5, "at": "q = (0, 1/5, 1/3)", "equivalent_wavevectors": 4, "frequency_cm-1": 74, "speed_km_per_s": 4.1, "lifetime_ps": 7.0, "percent_of_heat": 3.2}, {"branch": 1, "at": "q = (1/7, 0, 0)", "equivalent_wavevectors": 2, "frequency_cm-1": 19, "speed_km_per_s": 2.4, "lifetime_ps": 49, "percent_of_heat": 3.0}, {"branch": 2, "at": "q = (0, 1/5, 0)", "equivalent_wavevectors": 2, "frequency_cm-1": 31, "speed_km_per_s": 2.9, "lifetime_ps": 21, "percent_of_heat": 2.9}], "heat_capacity_weighted_anharmonic_linewidth_percent_of_frequency": 2.1, "cubic_forces_at_classical_thermal_displacements_percent_of_harmonic": 15, "four_phonon_percent_of_heat_carrying_phonons_scattering": 8, "tunnelling_percent_of_conductivity": 11}, "ground_state": {"method": "r²SCAN", "program": "our DFT code", "energy_above_hull_meV_per_atom": 0, "magnetic_order_without_4f_moments": "antiferromagnetic"}, "notes_on_the_results": {"notes": ["The isotopes' scattering is by Tamura's formula, with each atom's density of modes from our own sum over 7,936 wavevectors, in place of phono3py's widths.", "The four-phonon rates are our own sum of the golden rule. Beside the quartic constants, their amplitude has the cubic ones in second order, which cancel much of the quartic term where stiff bonds swing.", "Resonances, which the three-phonon rates already count, are subtracted from the four-phonon ones, and a rate that then falls below zero is set to zero.", "The conductivity along c may not be converged, since the mesh of phonons has no more wavevectors along c than the coarser one that checks it.", "The value along b is rough, since in the relaxation-time approximation it changes by 25% between a coarser mesh of phonons and this one.", "The conductivity would be 8% higher without four-phonon scattering, and unchanged in the relaxation-time approximation.", "Our own correction for the longest sound waves, which phono3py's mesh samples poorly, gives 18% of the conductivity.", "The grains' walls are taken to scatter every phonon. The conductivity in grains includes 0.27 W/(m K) of tunnelling, which was calculated again with the walls' scattering added to the modes' widths. The values by axis within one grain include tunnelling.", "Tunnelling isn't calculated again for the mean values without four-phonon scattering and with one isotope of each element, but is held at 0.27 W/(m K).", "By the fitted force constants, the lowest optical mode at Γ is 69 cm⁻¹, with 66% of its kinetic energy on Tb and 26% on O; and the lowest mode of the waves that double the cell, at q = (0, 0, 1/2), is 38 cm⁻¹, with 53% of its kinetic energy on Tb and 30% on O. Under 40 cm⁻¹ the fit can be off by tens of cm⁻¹, and can hide a weak instability. A mode can be low because its atoms are heavy, so these shares needn't show which atom is held most loosely.", "A separate calculation of its harmonic spectrum, by frozen waves, found no imaginary mode at its own wavevectors.", "The remaining notes are on the crystal's structure and ground state.", "Without a U, the gap in r²SCAN of a compound with moments on an open d shell can be several times too narrow."]}, "run_times": {"this_property": ["Drawing of randomly displaced supercells: 7 s on 4 vCPUs (AMD EPYC).", "Our DFT code, r²SCAN single point, 74 runs (spin-polarised): from 20 s (126 atoms, 6 k-points) to 3.4 min (210 atoms, 12 k-points) on 16 vCPUs, summing to 88 min.", "Our DFT code, PBEsol+U single point, 3 runs (42 atoms, spin-polarised): from 30 s (24 k-points) to 81 s (90 k-points) on 16 vCPUs (AMD EPYC), summing to 2.4 min.", "Our DFT code, PBEsol+U search for the lowest filling of the orbitals (42 atoms, 8 k-points, spin-polarised, light settings): 31 s on 4 vCPUs (AMD EPYC).", "Our DFT code, PBEsol+U relaxation (42 atoms, 24 k-points, spin-polarised, 10 steps): 2.5 min on 16 vCPUs (AMD EPYC).", "Our DFT code, PBEsol+U single point with band energies, 3 runs (42 atoms, 90 k-points, spin-polarised): from 70 s (bands at 15 k-points) to 1.8 min (bands at 108 k-points) on 16 vCPUs (AMD EPYC), summing to 4.6 min.", "Our DFT code, PBEsol+U DFPT permittivity and Born charges with their ground state (42 atoms, 36 k-points, 144-point k-mesh for the field's response in a reduced basis, spin-polarised): 8.6 min on 32 vCPUs (AMD EPYC).", "phono3py and our own script, phonon Boltzmann transport with three-phonon scattering and randomly sampled four-phonon processes, after a fit of force constants to given forces (42 atoms, 105 three-phonon q-points): 49 min on 16 vCPUs (AMD EPYC).", "Together these used 44 vCPU-hours."]}}